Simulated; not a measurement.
{"material": "amorphous As₃₁Sb₁₄Te₅₅", "family": "chalcogenide glasses", "design": {"Ge": 0, "As": 31, "Sb": 14, "Si": 0, "Ga": 0, "chalcogens": {"Te": 100}}, "nominal_atomic_percent": {"As": 31, "Sb": 14, "Te": 55.0}, "method": "One small cell of this glass, which a learned potential quenched from the melt. r²SCAN-D3 in the DFT code relaxed the atoms without spin, in a cell whose volume the potential had set, and HSE06 was run on the result. A gap lies between a cell's highest filled and lowest empty levels at Γ. The gap without tail states leaves about four orbitals per hundred atoms out of each band. The formation energy is from the elements' crystals, with no correction. The quench is many orders of magnitude faster than any real melt's, and the glass has no hydrogen or pores, so a deposited film may be denser or lighter. This composition may crystallise or unmix when it is really melted. In tests r²SCAN-D3 lowered the potential's resting cells by 20 to 75 meV/atom, so the potential's structures are approximate. No glass with Sb and without Ge was compared with measurements. In such selenides this potential has given Sb four Se at 2.72 Å, where measured Ge–Ga–Sb–Se glasses have three at 2.58 Å, so this network may be its artefact.", "check_against_measurements": "None of these values has been checked against measurements.", "atoms_in_the_cell": {"As": 25, "Sb": 11, "Te": 44}, "shows_crystalline_order": false, "formation_energy_ev_per_atom": 0.081, "r2scan_gap_ev": 0.267, "r2scan_gap_without_tail_states_ev": 0.924, "hse06_gap_ev": 0.397, "hse06_gap_without_tail_states_ev": 1.198, "relaxation": {"converged": true, "steps": 11, "energy_change_ev": -2.195, "largest_force_left_ev_per_angstrom": 0.045}, "structure_from_the_learned_potential": {"cubic_cell_side_angstrom": 13.748, "positions_angstrom": {"As": [[0.755, 12.929, 5.127], [4.341, 5.521, 9.404], [3.968, 2.276, 12.215], [9.551, 4.229, 12.675], [8.661, 10.82, 9.126], [6.14, 13.513, 10.808], [6.686, 0.167, 3.19], [4.927, 1.781, 9.979], [10.356, 7.406, 4.344], [10.682, 11.364, 10.437], [10.457, 5.459, 2.727], [1.945, 13.175, 12.913], [11.908, 8.772, 7.718], [3.542, 10.359, 1.476], [8.156, 2.245, 12.096], [3.627, 11.351, 12.937], [4.362, 11.94, 10.024], [3.27, 13.64, 2.821], [5.974, 9.6, 7.538], [7.323, 0.259, 5.577], [1.186, 12.241, 2.762], [6.25, 5.451, 10.958], [2.801, 6.665, 0.996], [3.959, 8.271, 6.941], [5.855, 9.24, 10.013]], "Sb": [[7.784, 5.056, 3.21], [9.693, 1.801, 5.129], [7.959, 13.383, 8.741], [2.966, 6.29, 3.687], [10.639, 12.54, 2.476], [12.739, 9.699, 5.233], [7.813, 7.313, 9.814], [7.457, 10.983, 0.294], [13.274, 4.931, 10.838], [12.814, 11.2, 8.719], [13.282, 5.394, 6.372]], "Te": [[1.44, 8.881, 1.0], [0.09, 7.178, 4.232], [8.159, 4.014, 6.214], [1.465, 10.736, 6.404], [9.788, 12.698, 13.519], [10.249, 6.374, 6.81], [13.486, 11.784, 12.722], [5.462, 13.092, 13.707], [7.514, 11.384, 3.13], [3.599, 7.931, 10.247], [11.529, 9.908, 2.338], [5.384, 8.696, 0.576], [7.218, 3.264, 9.802], [3.016, 0.525, 5.354], [4.222, 8.763, 4.346], [13.42, 1.049, 7.472], [6.133, 2.875, 0.044], [11.065, 2.404, 8.025], [2.89, 4.595, 11.75], [6.836, 5.692, 0.522], [0.253, 7.364, 8.444], [8.644, 1.778, 2.389], [0.711, 4.957, 1.053], [2.275, 13.59, 10.293], [2.224, 4.302, 6.315], [4.364, 3.739, 2.865], [2.209, 2.208, 2.015], [5.805, 2.292, 6.132], [0.623, 9.925, 10.829], [12.819, 6.553, 13.145], [7.776, 7.778, 4.015], [11.888, 3.67, 3.987], [13.253, 2.252, 11.873], [1.486, 2.869, 8.602], [5.671, 6.238, 7.025], [10.43, 4.923, 10.275], [11.377, 2.669, 0.099], [13.164, 0.256, 1.94], [5.021, 12.062, 7.429], [9.177, 10.547, 6.516], [10.272, 0.623, 10.174], [11.254, 8.922, 11.545], [8.754, 8.132, 12.39], [11.219, 12.416, 6.184]]}}, "structure_relaxed_by_dft": {"cubic_cell_side_angstrom": 13.748, "positions_angstrom": {"As": [[0.699, 12.825, 5.15], [4.493, 5.476, 9.004], [3.954, 2.403, 12.24], [9.717, 4.084, 12.969], [8.688, 10.911, 9.213], [6.217, 13.563, 10.839], [6.719, 0.212, 3.273], [4.989, 1.828, 10.025], [10.297, 7.346, 4.416], [10.773, 11.316, 10.464], [10.233, 5.544, 2.735], [1.986, 13.229, 12.676], [11.83, 8.791, 7.933], [3.17, 10.149, 1.095], [8.269, 2.177, 12.27], [3.651, 11.39, 12.728], [4.45, 11.984, 9.944], [3.296, 0.107, 3.166], [5.996, 9.662, 7.312], [7.183, 0.307, 5.689], [1.361, 12.268, 2.834], [6.201, 5.533, 10.811], [2.606, 6.466, 1.136], [4.082, 8.262, 6.651], [5.963, 9.22, 9.797]], "Sb": [[7.608, 5.012, 3.156], [9.7, 1.871, 5.265], [8.024, 13.462, 8.81], [2.779, 6.36, 3.827], [10.693, 12.646, 2.655], [12.644, 9.715, 5.391], [7.919, 7.361, 9.77], [7.268, 10.983, 0.51], [13.568, 4.836, 10.994], [12.865, 11.187, 8.704], [13.314, 5.391, 6.36]], "Te": [[1.137, 8.546, 0.582], [13.563, 7.208, 4.16], [8.163, 4.086, 6.226], [1.513, 10.598, 6.248], [9.816, 12.348, 13.728], [10.123, 6.147, 6.768], [13.576, 11.737, 12.79], [5.138, 12.93, 0.525], [7.625, 11.385, 3.305], [3.786, 7.779, 10.084], [11.865, 10.104, 2.614], [5.082, 8.442, 0.618], [7.38, 3.274, 10.031], [2.674, 0.76, 5.707], [4.472, 8.554, 3.985], [13.539, 1.578, 7.006], [6.112, 2.874, 0.124], [11.152, 2.55, 8.138], [2.954, 4.756, 11.755], [7.043, 5.518, 0.232], [0.236, 7.439, 8.258], [8.597, 1.894, 2.541], [0.472, 4.814, 1.406], [2.38, 13.639, 10.042], [2.408, 4.791, 6.422], [4.323, 3.892, 2.655], [2.236, 2.194, 1.955], [5.613, 2.253, 6.215], [0.661, 9.893, 10.813], [12.602, 6.138, 13.371], [7.776, 7.876, 3.778], [11.66, 3.583, 3.706], [13.33, 2.1, 11.732], [1.424, 3.129, 8.641], [5.871, 6.37, 6.888], [10.529, 4.959, 10.638], [11.735, 2.464, 0.163], [13.28, 0.05, 1.637], [4.92, 12.084, 7.282], [8.998, 10.606, 6.597], [10.437, 0.667, 10.079], [11.264, 8.882, 11.505], [8.647, 8.328, 12.348], [11.164, 12.323, 6.203]]}}, "run_times": ["a learned potential's quench at 0.5 K/ps in LAMMPS, 4 melts to a run, 4 runs (400 atoms): 5,072 to 5,551 s each on 4 vCPUs (AMD EPYC).", "a learned potential's quench of 6 small cells in LAMMPS (80 atoms): 220 s on 4 vCPUs (AMD EPYC).", "r²SCAN-D3 relaxation, 6 runs (80 atoms): 167 to 404 s each on 16 vCPUs (AMD EPYC, Intel Xeon).", "r²SCAN-D3 single point, 6 runs (80 atoms): 10 to 20 s each on 16 vCPUs (AMD EPYC, Intel Xeon).", "HSE06 single point, 6 runs (80 atoms): 53 to 77 s each on 16 vCPUs (AMD EPYC, Intel Xeon)."]}